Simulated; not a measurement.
{"formula": "Hf2SeS3", "space_group": "P-3m1", "property": "electric field gradients and quadrupole couplings", "method": {"name": "r²SCAN+rVV10", "program": "dft", "known_error": "In our tests on 74 crystals, 83 quadrupole couplings of various elements lay typically 10% from the measured ones, and within 25% four times in five, though small ones can be far off."}, "notes": ["The gradients are for atoms at rest. Vzz is the tensor's principal value of largest size. A coupling is the size of eQVzz/h, for the isotope's tabulated quadrupole moment Q (Stone, IAEA, INDC(NDS)-0833, 2021). A site's number counts its element's sites in the structure's order.", "Spin–orbit coupling is left out, which can move the gradients at and beside Hf. In our tests it moved some heavy elements' by next to nothing, and Bi's in Bi₂Se₃ by over half."], "caution": "The crystal's structure or ground state is in some doubt; see the notes after the results.", "values": {"sites": {"Hf1": {"Vzz_1e21_V_per_m2": 0.24, "asymmetry": 0.0, "isotope": "177Hf", "quadrupole_coupling_size_MHz": 19.9, "highest_NQR_line_MHz": 4.27}, "Hf2": {"Vzz_1e21_V_per_m2": 5.1, "asymmetry": 0.39, "isotope": "177Hf", "quadrupole_coupling_size_MHz": 416, "highest_NQR_line_MHz": 87.7}, "Se": {"Vzz_1e21_V_per_m2": 1.27, "asymmetry": 0.0}, "S": {"Vzz_1e21_V_per_m2": -0.65, "asymmetry": 0.65, "Vzz_axis": "at 49° to its shortest bond (to Hf)", "isotope": "33S", "quadrupole_coupling_size_MHz": 1.09, "highest_NQR_line_MHz": 0.58}}}, "structure": {"cell": {"a": 7.316, "c": 5.995}, "sites": [["Hf", "1a", 0, 0, 0], ["Hf", "3e", 0.5, 0, 0], ["Se", "2d", "1/3", "2/3", 0.2693], ["S", "6i", 0.1669, 0.8331, 0.7631]], "relaxed_in": "r²SCAN+rVV10", "starting_structure": "a calculated one from the Alexandria database"}, "ground_state": {"method": "r²SCAN+rVV10", "program": "dft", "energy_above_hull_meV_per_atom": 3, "magnetic_order": "none"}, "notes_on_the_results": {"notes": ["By Löwdin's projections, S's p orbital along the axis of Vzz holds 1.56 electrons, and the two across it 1.53 each on average. These counts move charge from anions to cations, so they compare only between sites with like neighbours, and to about 0.03 electron. In our tests an imbalance of under 0.2 electron followed the gradient poorly.", "The remaining notes are on the crystal's structure and ground state.", "At its size, the gap in r²SCAN+rVV10 is typically 20 to 40% too narrow, by our tests, and can be under half the real one."]}, "run_times": {"this_property": ["r²SCAN+rVV10 single point with electric field gradients (12 atoms, 175 k-points): 31 s on 4 vCPUs (AMD EPYC).", "r²SCAN+rVV10 single point (12 atoms, 175 k-points): 38 s on 4 vCPUs (AMD EPYC).", "Together these used 4.6 vCPU-minutes."]}}